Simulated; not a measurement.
{"formula": "VMnAs", "space_group": "P4/nmm", "property": "magnetocrystalline anisotropy and orbital moments", "method": {"name": "r²SCAN with spin–orbit coupling, in the projected form, by second variation, summed by tetrahedra", "program": "dft", "known_error": "On 20 ferromagnetic metals in our tests, given their measured structures and orders, it had the measured easy direction for 16 and the anisotropy constant within a factor of two for 10, but another order can reverse its sign. r²SCAN has no unique form for spins that can tilt. On 60 random magnets with small cells, in the DFT code but with smearing, older PAW data and coarser k-meshes, the spin–orbit part in its multicollinear form, which we trust less, differed from the projected form's by a median of 21%, and had the other sign for 6. In the projected form, second variation came within 10% of self-consistent runs for 56 of the 58 of those that had both."}, "notes": ["In the calculated order, spins are opposed in all of the Mn–Mn pairs at 3.34 Å and in none at 3.72 Å. The real crystal's pattern can be another.", "The anisotropy is for 0 K, and includes the dipolar energy. We haven't tested the orbital moments against measurements.", "The remaining notes are on the crystal's structure and ground state.", "r²SCAN can give a metal moments that are too large, or that the real one lacks, and can choose the wrong order.", "r²SCAN's large moments on Mn made several metals' volumes over 5% too large in our tests."], "caution": "The crystal's structure or ground state is in some doubt; see the notes after the results.", "structure": {"origin_choice": 2, "cell": {"a": 3.723, "c": 6.461}, "sites": [["V", "2a", 0.75, 0.25, 0], ["Mn", "2c", 0.25, 0.25, 0.3411], ["As", "2c", 0.25, 0.25, 0.7308]], "relaxed_in": "r²SCAN", "starting_structure": "a measured one from the Crystallography Open Database"}, "values": {"anisotropy_constant_MJ_per_m3": -0.67, "anisotropy_energy_meV_per_magnetic_atom": -0.19, "easy_plane_at_right_angles_to": "c", "direction_is_clear_of_the_k_point_error": true, "orbital_moments_μB": {"spins along c": {"Mn": 0.018}, "spins along a": {"Mn": 0.021}}}, "ground_state": {"method": "r²SCAN", "program": "dft", "energy_above_hull_meV_per_atom": 0, "magnetic_order": "antiferromagnetic"}, "notes_on_the_results": {"notes": ["Spin–orbit coupling is added to the collinear state by second variation. In r²SCAN the spin moments within atomic spheres are Mn ±3.77 μB.", "The spins lie in the plane at right angles to c. Along c they cost 0.188 meV per magnetic atom more, so K = −0.67 MJ/m³, to within about 0.04 from the k-points and how they are summed.", "In meV per magnetic atom, the energy along a less that along c is made of −0.113 from spin–orbit coupling in second variation with smearing, −0.005 from removing the smearing and −0.071 from the dipolar fields between the atoms (without a sample's shape). Half the change in each element's spin–orbit energy is V −0.005, Mn −0.082, As −0.027. That splits what two elements cause together equally between them, and would add up to the first part if second order were exact.", "Orbital moments are means over a site's atoms, projected on orthogonalised (Löwdin) atomic orbitals, in second variation, and positive where parallel to the atom's spin.", "The dipolar part is summed over the spin density of the run without spin–orbit coupling. It leaves out each atom's field on itself, taking an atom to be all the points that lie nearest to it. With touching spheres as the atoms, it would be −0.073 meV per magnetic atom, in place of −0.071.", "In its projected form, r²SCAN sees the spin density only along the direction that is being tested, so a tilt of the spins away from that direction has no exchange field.", "The finest k-mesh has 11,664 points. The directions' energies are summed on it by tetrahedra, which have no smearing but converge more slowly with the k-mesh. The density, the spin and orbital moments and the elements' shares have a Gaussian smearing of 0.1 eV. The PAW data and the cutoff, of 528 eV, are the defaults of the DFT code.", "The remaining notes are on the crystal's structure and ground state.", "Learned potentials relaxed some other structures of this formula and put them higher, and DFT didn't calculate them, so one may still be lower."]}, "run_times": {"this_property": ["r²SCAN single point (6 atoms, 432 k-points, spin-polarised): 14 s on 4 vCPUs (Intel Xeon).", "NumPy and SciPy, dipolar sum over the spin density: 3 s on 4 vCPUs (Intel Xeon).", "r²SCAN single point with force-theorem magnetic anisotropy, continued from the converged state, 2 runs (6 atoms, 432 k-points, spin-polarised): 1.9 min (3,456-point k-mesh for the non-self-consistent bands) and 4.3 min (11,664-point k-mesh for the non-self-consistent bands) on 4 vCPUs (Intel Xeon).", "Together these used 26 vCPU-minutes."]}}